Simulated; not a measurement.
{"film": "amorphous La₂O₃", "guest": "Ni", "charge": "+2", "method": "Plane-wave PAW DFT in our DFT code, at Γ, in fixed periodic cells with one added atom of the guest. Many starts were proposed by a learned potential, and r²SCAN found every structure here, with a cutoff of 330 eV, coarse grids and a held total spin. Energies are single points at those structures, with a free spin and the program's search for lower electronic states, in r²SCAN, r²SCAN+rVV10 and PBEsol at 570 eV, and in HSE06 and DD-PBE0 at 510 eV. (The cutoffs are smooth, and the program's warnings quote their upper ends, 10% higher.) Another method may prefer another site, spin or path than r²SCAN's. DD-PBE0 is PBE0 with 1/ε∞ of exact exchange, here 0.24. A full shell with a wide gap was tested for a magnetic state only in r²SCAN. There is no spin–orbit coupling, and no thermal or zero-point term. A cell's highest filled and lowest empty Kohn–Sham levels are given where they lie at the guest, shifted for its images, which can put them outside the gap.", "cells": "The film is modelled by 6 periodic cells, with no surface, which were chosen from 9 for a low energy and a wide gap. First the learned potential PET-MAD-S 1.6 quenched them from the melt at a median rate of about 400 K/ps, with springs to keep hot anions from pairing. r²SCAN, in an earlier build of our DFT code, then aged each by keeping whichever of over 100 local disturbances lowered it, and r²SCAN+rVV10 relaxed it to zero stress. This record uses 3 of them.", "check_against_measurements": "This film and charge haven't been checked. In the method's main check, which it missed, singly charged ions' barriers in SiO₂ and As₂Se₃ were about a quarter too low. Six looser comparisons were from 56% too low to 31% too high, and four disputed or doubtful measurements were missed by factors of 2 to 9.", "known_errors": "Cells' barriers scatter by a median 21% of their mean. A missed chain leaves a barrier too high, and a missed site too low. Searched twice as hard from another seed, 11 barriers under 2.8 eV moved by a mean of 7% (37% at worst). Higher ones are usually too high: 11 moved by a mean of 12% (39% at worst), mostly downwards. The RPA, at r²SCAN's structures, differed from 113 full shells' barriers by a mean of 4%, and VASP's r²SCAN from 14 barriers by 1%. In cells four times as large, 9 barriers at charge +1 moved by a mean of 1.4%, and 3 other saddles weren't found again. Real films have rarer and deeper traps, and other defects, than a few small cells do.", "film_alone": {"atoms_in_a_cell": {"La": 42, "O": 63}, "density_g_per_cm3": 6.22, "r²SCAN_permittivity_at_Γ_as_a_median_of_three_cells": {"static": 26.45, "optical": 4.24}, "gap_at_Γ_eV": {"r²SCAN": 3.78, "r²SCAN+rVV10": 3.69, "PBEsol": 3.3, "HSE06": 4.79, "DD-PBE0": 5.44}}, "definitions": "A cell's barrier is the highest top on the lowest chain of hops found that takes the guest from its lowest site to a site at least 10 Å away, and counts from the lowest site. The search, in r²SCAN, pulled the guest from the low sites in many directions, ran elastic bands between some of them, converged the saddles that mattered, and relaxed to both sides of each. The other methods were run only at the first site and r²SCAN's one or two highest tops, so they can miss their own highest. It's that atom's own barrier, with no field and no other defect. The charge is the whole cell's, and the barrier has no correction for its images. The film's strain energy is that of its atoms as they stand, with the guest taken away, over the untouched film. Its lasting change compares the last site with the first, each emptied and relaxed. Two of the film's atoms count as bonded up to 0.33 Å over their covalent radii's sum, unless both are Si, Ge, B or P and they share two or more N, O or C neighbours. A bond is listed as broken or made only if their distance also changes by over 0.5 Å, and a metal's contacts with metals, Si or Ge aren't listed.", "this_charge's_mean_energy_over_the_stablest_at_mid-gap_eV": {"HSE06": 0.0}, "methods_spread_percent_of_r²SCAN's": 7, "methods_agree_on_the_cells'_order": false, "rates": {"about": "log₁₀ of the rate a second of such a move, from each method's mean barrier, with an assumed prefactor of 10¹³ a second, no field, and the film and the charge unchanged. An error of 0.2 eV is 1.5 powers of ten at 400 °C.", "100 °C": {"r²SCAN": -24.8, "r²SCAN+rVV10": -24.8, "PBEsol": -23.1, "HSE06": -25.8, "DD-PBE0": -25.8, "r²SCAN's_slowest_and_fastest_cells": [-32.3, -20.1]}, "400 °C": {"r²SCAN": -8.0, "r²SCAN+rVV10": -8.0, "PBEsol": -7.0, "HSE06": -8.5, "DD-PBE0": -8.5, "r²SCAN's_slowest_and_fastest_cells": [-12.1, -5.4]}}, "by_cell": {"cell 1": {"search": "8 paths that a learned potential proposed, 119 pulls and 14 bands met 110 sites and 28 converged saddles, in 9,447 force calls, of which the last 3,816 gained little or nothing.", "r²SCAN": {"lowest_site": {"film's_bonds_changed": {"broken": {"La–O": 3}, "made": {"La–O": 1}}, "guest's_Bader_charge_e": 1.13, "cell's_moment_μB": 2.0, "guest's_Hirshfeld_moment_μB": 1.6, "highest_filled_level": {"over_the_film's_valence_edge_eV": 0.38, "share_on_the_guest": 0.55}, "lowest_empty_level": {"over_the_film's_valence_edge_eV": 2.23, "share_on_the_guest": 0.72}, "film's_strain_energy_eV": 2.88}, "highest_top": {"distance_from_the_lowest_site_Å": 6.6, "film's_bonds_changed_since_then": {"broken": {"La–O": 5}, "made": {"La–O": 5}}, "neighbours_Å": "O 1.86, O 1.89, O 2.07, O 2.10, La 2.62, La 2.86", "guest's_Bader_charge_e": 1.11, "cell's_moment_μB": 2.0, "guest's_Hirshfeld_moment_μB": 1.53, "highest_filled_level": {"over_the_film's_valence_edge_eV": 0.08, "share_on_the_guest": 0.48}, "lowest_empty_level": {"over_the_film's_valence_edge_eV": 1.79, "share_on_the_guest": 0.69}, "film's_strain_energy_eV": 4.19, "atoms_within_3.6_Å_of_the_guest_xyz": "O -1.80 0.05 -0.45; O 0.97 1.47 -0.68; O 1.14 -0.79 1.54; O 0.33 -1.90 -0.84; La -0.98 -1.93 1.48; O -1.06 1.52 2.15; La 2.78 -0.62 -0.26; La -1.18 1.81 -2.10; La 0.72 0.54 3.38"}, "hops": [{"top_eV": 1.89, "neighbours_at_the_top_Å": "O 1.89, O 2.03, O 2.13, O 2.18, La 2.79", "next_site_eV": 0.86, "neighbours_there_Å": "O 1.96, O 1.97, O 2.04, O 2.09, O 2.13, La 2.75", "guest_moves_Å": 5.2, "film's_largest_move_Å": 1.6, "lesser_sites_passed": 5}, {"top_eV": 1.63, "neighbours_at_the_top_Å": "O 1.90, O 1.93, O 2.00, O 2.09, La 2.81, La 2.86", "next_site_eV": 1.09, "neighbours_there_Å": "O 1.77, O 1.81, O 2.00, La 2.94", "guest_moves_Å": 3.0, "film's_largest_move_Å": 1.4, "lesser_sites_passed": 4}, {"top_eV": 2.45, "neighbours_at_the_top_Å": "O 1.86, O 1.89, O 2.07, O 2.10, La 2.62, La 2.86", "next_site_eV": 1.95, "neighbours_there_Å": "O 1.90, O 1.93, O 1.94, O 2.01, La 2.69, La 2.82", "guest_moves_Å": 2.1, "film's_largest_move_Å": 0.8}, {"top_eV": 2.17, "neighbours_at_the_top_Å": "O 1.87, O 1.87, O 1.90, O 2.28, La 2.68, La 2.84", "next_site_eV": 1.25, "guest_moves_Å": 1.8, "film's_largest_move_Å": 1.3, "lesser_sites_passed": 5}, {"top_eV": 2.15, "neighbours_at_the_top_Å": "O 1.83, O 1.88, O 1.97, La 2.79", "next_site_eV": 1.04, "neighbours_there_Å": "O 1.90, O 1.95, O 1.99, O 2.01", "guest_moves_Å": 3.2, "film's_largest_move_Å": 1.1, "lesser_sites_passed": 3}, {"top_eV": 1.46, "next_site_eV": 0.6, "neighbours_there_Å": "O 1.93, O 1.96, O 2.00, O 2.01", "guest_moves_Å": 1.8, "film's_largest_move_Å": 0.8, "lesser_sites_passed": 1}], "film's_bonds_changed_at_the_end": {"broken": {"La–O": 4}, "made": {"La–O": 4}}, "lasting_change_in_the_film_eV": 0.0}}, "cell 3": {"search": "8 paths that a learned potential proposed, 104 pulls and 15 bands met 118 sites and 23 converged saddles, in 10,076 force calls, of which the last 4,303 gained little or nothing.", "r²SCAN": {"lowest_site": {"film's_bonds_changed": {"broken": {"La–O": 1}, "made": {"La–O": 1}}, "guest's_Bader_charge_e": 1.11, "cell's_moment_μB": 2.0, "guest's_Hirshfeld_moment_μB": 1.59, "highest_filled_level": {"over_the_film's_valence_edge_eV": 0.32, "share_on_the_guest": 0.53}, "lowest_empty_level": {"over_the_film's_valence_edge_eV": 2.47, "share_on_the_guest": 0.72}, "film's_strain_energy_eV": 3.32, "atoms_within_3.6_Å_of_the_guest_xyz": "O 0.02 -0.35 1.89; O -1.90 -0.42 -0.37; O 0.45 -0.98 -1.71; O 0.13 1.77 -1.00; La -1.95 2.17 0.58; La 1.80 -2.62 -0.80; La -1.73 -0.28 -2.82; La -1.73 -2.82 0.53; La 1.73 0.58 -2.97; O 0.44 -3.32 1.02"}, "highest_top": {"distance_from_the_lowest_site_Å": 3.1, "film's_bonds_changed_since_then": {"broken": {"La–O": 5}, "made": {"La–O": 4}}, "neighbours_Å": "O 1.80, O 1.90, O 2.02, La 2.82, La 2.89", "guest's_Bader_charge_e": 1.06, "cell's_moment_μB": 2.0, "guest's_Hirshfeld_moment_μB": 1.55, "highest_filled_level": {"over_the_film's_valence_edge_eV": 0.09, "share_on_the_guest": 0.46}, "lowest_empty_level": {"over_the_film's_valence_edge_eV": 1.45, "share_on_the_guest": 0.77}, "film's_strain_energy_eV": 4.51, "atoms_within_3.6_Å_of_the_guest_xyz": "O 0.37 -1.56 -0.82; O 0.19 1.89 -0.01; O 0.04 -0.34 2.00; O -2.51 -0.28 0.41; La -1.11 -2.28 1.24; La -1.62 1.53 1.85; La 2.31 1.27 -1.30"}, "hops": [{"top_eV": 0.94, "neighbours_at_the_top_Å": "O 1.89, O 2.02, O 2.03", "next_site_eV": 0.44, "neighbours_there_Å": "O 1.88, O 1.99, O 2.04, O 2.08", "guest_moves_Å": 1.6, "film's_largest_move_Å": 1.3, "lesser_sites_passed": 2}, {"top_eV": 2.59, "neighbours_at_the_top_Å": "O 1.80, O 1.90, O 2.02, La 2.82, La 2.89", "next_site_eV": 1.79, "neighbours_there_Å": "O 1.99, O 2.00, O 2.04, O 2.09", "guest_moves_Å": 3.0, "film's_largest_move_Å": 0.8, "lesser_sites_passed": 1}, {"top_eV": 2.0, "top_is": "the highest point of a pull or a band, as no saddle converged", "neighbours_at_the_top_Å": "O 1.95, O 2.00, O 2.00, O 2.19, La 2.82", "next_site_eV": 1.03, "neighbours_there_Å": "O 1.80, O 1.82, O 1.98", "guest_moves_Å": 1.2, "film's_largest_move_Å": 1.3}, {"top_eV": 1.86, "neighbours_at_the_top_Å": "O 1.73, O 1.73, La 2.83", "next_site_eV": 0.29, "neighbours_there_Å": "O 1.94, O 1.98, O 2.00, O 2.07", "guest_moves_Å": 2.7, "film's_largest_move_Å": 1.3, "lesser_sites_passed": 1}, {"top_eV": 0.75, "neighbours_at_the_top_Å": "O 1.91, O 1.93, O 2.00", "next_site_eV": 0.23, "neighbours_there_Å": "O 1.90, O 1.93, O 2.01, O 2.01", "guest_moves_Å": 1.2, "film's_largest_move_Å": 1.0}, {"top_eV": 1.9, "neighbours_at_the_top_Å": "O 1.80, O 1.89, O 1.96", "next_site_eV": 1.69, "neighbours_there_Å": "O 1.84, O 1.96, O 2.01, O 2.06", "guest_moves_Å": 2.4, "film's_largest_move_Å": 1.0, "lesser_sites_passed": 2}], "film's_bonds_changed_at_the_end": {"broken": {"La–O": 9}, "made": {"La–O": 8}}, "lasting_change_in_the_film_eV": 0.43}}}, "doubts": ["Some of these results are doubtful; see the notes after them."], "notes_on_the_results": {"doubts": ["At the highest top in cell 2, the state in HSE06 and DD-PBE0 has a moment of about 2 μB, but the structure was found with 0."]}, "run_times": ["further relaxations at one charge, in r²SCAN at the searches' cutoff, in our DFT code, 3 runs (106 atoms): 138 to 294 s each on one H100.", "a stretch of the search for hops, in r²SCAN at the searches' cutoff, in our DFT code, 6 runs (106 atoms): 403 to 1,477 s each on one H100.", "searches for saddles and their ends with a learned potential, and not DFT, 6 runs (106 atoms): 330 to 856 s each on one shared H100.", "saddles from proposed paths, in r²SCAN at the searches' cutoff, in our DFT code, 3 runs (106 atoms): 394 to 812 s each on one H100.", "bands that could complete a lower chain, in r²SCAN at the searches' cutoff, in our DFT code, 2 runs (106 atoms): 133 to 222 s each on one H100.", "single points in r²SCAN, with the search for lower states, in our DFT code, 12 runs (105 to 106 atoms): 84 to 4,919 s each on 8 vCPUs (AMD EPYC, AMD EPYC 9755, Intel Xeon).", "single points in r²SCAN, then r²SCAN+rVV10, then PBEsol, with the search for lower states, in our DFT code, 7 runs (106 atoms): 762 to 2,345 s each on 8 vCPUs (AMD EPYC 9755, Intel Xeon).", "single points in HSE06, then DD-PBE0, with the search for lower states, in our DFT code, 7 runs (106 atoms): 51 to 92 s each on one H100.", "relaxations of the film with the guest taken out, in r²SCAN at the searches' cutoff, in our DFT code, 3 runs (105 atoms): 843 to 1,809 s each on 4 vCPUs (AMD EPYC 9755, Intel Xeon)."]}